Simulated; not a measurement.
{"formula": "PbSnTe2", "space_group": "R3m", "property": "lattice thermal conductivity", "of": {"temperature_K": 300}, "method": {"name": "the phonons' Boltzmann equation with three-phonon, four-phonon and isotope scattering, and wave-like tunnelling between branches, on forces from r²SCAN+rVV10", "program": "Our DFT code, phono3py 4.13 and FourPhonon 1.3, with our own scripts for the force constants", "known_error": "In our test of r²SCAN+rVV10 near 300 K on 14 crystals of layers or chains, and none of molecules, it was typically a factor of 1.4 from the measured value, and mostly too high."}, "notes": ["Pb and Sn are ordered here on sites with like surroundings, over which a real sample may mix them at random. The conductivity is the ordered model's. Scattering by disorder is left out, so the disordered alloy's may be several times lower, above all where it mixes unlike masses.", "The conductivity is a mean over directions, for the perfect lattice as it is at 0 K, whether or not that survives to this temperature.", "The force constants were fitted to the forces in 150 randomly displaced supercells, with Born charges found by perturbation theory in our DFT code with r²SCAN.", "Across weak bonds the value is the least sure: in three layered crystals, other random supercells moved it by 11 to 24%, and the ratio of the best direction to the worst by up to 37%.", "The strongest bonds set the cubic forces' share, which says little of a loosely held atom.", "The carriers' medians are weighted by the heat that each mode carries, and that of the free path needn't be the product of the other two. These medians follow whichever modes still carry the heat, so more scattering can raise them.", "Branches are counted from the lowest at each wavevector.", "The phonons' mesh has 3,969 wavevectors, and a listed mode's share of the heat is that of all its equivalent wavevectors together. The modes nearest Γ also stand for the longer waves that the mesh misses, so their shares, and those of the lowest frequencies, depend on the mesh.", "Tunnelling between branches is in the conductivity, and is left out of the shares of the heat and of the medians. Tunnelling isn't calculated again for any figure in grains, with one isotope or without four-phonon scattering.", "The grains' walls are taken to scatter every phonon.", "Wavevectors q are in the reciprocal axes of the conventional cell.", "The vibrations are calculated without spin–orbit coupling, which can shift them with such heavy atoms.", "The remaining notes are on the crystal's structure and ground state.", "Without spin–orbit coupling, the gap in r²SCAN+rVV10 of a compound of Pb, Bi or Po can be far wider than the real one, as it is in PbTe and Bi₂Te₃.", "With spin–orbit coupling a gap in r²SCAN+rVV10 is usually too narrow, so it needn't be nearer the real one than the gap without."], "caution": "The crystal's structure or ground state is in some doubt; see the notes after the results.", "values": {"conductivity_W_per_m_K": 0.94, "conductivity_by_axis_W_per_m_K": {"a": 1.1, "b": 1.1, "c": 0.67}, "isotopically_pure_conductivity_W_per_m_K": 0.94, "conductivity_in_100_nm_grains_W_per_m_K": 0.76, "lattice_thermal_diffusivity_mm2_per_s": 0.78, "isochoric_heat_capacity_MJ_per_m3_K": 1.2, "heat_carriers": {"median_free_path_nm": 11, "median_speed_km_per_s": 1.2, "median_lifetime_ps": 9.2, "percent_of_heat_capacity_that_carries_half_the_heat": 2.5}, "frequency_below_which_heat_is_carried_cm-1": {"50%": 28, "90%": 69}, "percent_of_heat_by_frequency_cm-1": {"0 to 20": 33, "20 to 40": 40, "40 to 60": 15, "60 to 80": 3, "80 to 100": 2, "100 to 120": 4, "over 120": 3}, "percent_of_heat_by_branch": {"1": 27, "2": 28, "3": 26, "4": 3, "5": 4, "6": 2, "7 to 12": 10}, "modes_that_carry_the_most_heat": [{"branch": 3, "at": "q = (1/21, 0, 0)", "equivalent_wavevectors": 6, "frequency_cm-1": 12, "speed_km_per_s": 2.8, "lifetime_ps": 64, "percent_of_heat": 4.5}, {"branch": 2, "at": "q = (1/21, 0, 0)", "equivalent_wavevectors": 6, "frequency_cm-1": 6, "speed_km_per_s": 1.5, "lifetime_ps": 130, "percent_of_heat": 2.8}, {"branch": 1, "at": "q = (1/21, 0, 1/3)", "equivalent_wavevectors": 6, "frequency_cm-1": 8, "speed_km_per_s": 1.6, "lifetime_ps": 94, "percent_of_heat": 2.0}, {"branch": 3, "at": "q = (0, 0, 1/3)", "equivalent_wavevectors": 2, "frequency_cm-1": 13, "speed_km_per_s": 2.8, "lifetime_ps": 65, "percent_of_heat": 1.9}, {"branch": 3, "at": "q = (1/21, 0, 1/3)", "equivalent_wavevectors": 6, "frequency_cm-1": 16, "speed_km_per_s": 2.5, "lifetime_ps": 29, "percent_of_heat": 1.6}, {"branch": 2, "at": "q = (0, 1/21, 1/3)", "equivalent_wavevectors": 6, "frequency_cm-1": 9, "speed_km_per_s": 1.5, "lifetime_ps": 86, "percent_of_heat": 1.6}, {"branch": 3, "at": "q = (1/21, 1/21, 0)", "equivalent_wavevectors": 6, "frequency_cm-1": 19, "speed_km_per_s": 2.5, "lifetime_ps": 32, "percent_of_heat": 1.4}, {"branch": 3, "at": "q = (0, 1/21, 1/3)", "equivalent_wavevectors": 6, "frequency_cm-1": 18, "speed_km_per_s": 2.7, "lifetime_ps": 17, "percent_of_heat": 1.1}], "heat_capacity_weighted_anharmonic_linewidth_percent_of_frequency": 2.7, "cubic_forces_at_classical_thermal_displacements_percent_of_harmonic": 25, "four_phonon_percent_of_heat_carrying_phonons_scattering": 13, "tunnelling_percent_of_conductivity": 7}, "measured": ["Measured on Pb0.5Sn0.5Te (alloy, Fm-3m): thermal conductivity 0.77 W/(m K) (295 K, less the electrons' part)."], "structure": {"cell": {"a": 4.42, "c": 24.235}, "sites": [["Pb", "3a", 0, 0, 0], ["Sn", "3a", 0, 0, 0.172], ["Te", "3a", 0, 0, 0.5937], ["Te", "3a", 0, 0, 0.7713]], "relaxed_in": "r²SCAN+rVV10", "starting_structure": "a calculated one from the Alexandria database"}, "ground_state": {"method": "r²SCAN+rVV10", "program": "our DFT code", "energy_above_hull_meV_per_atom": 58, "magnetic_order": "none"}, "repeats": [{"of": "the phonons' Boltzmann equation", "report": ["Lattice thermal conductivity at 300 K: 0.95 W/(m K), as a mean over directions. phono3py solved the phonons' Boltzmann equation with three-phonon and isotope scattering, and FourPhonon's rates of four-phonon scattering. The force constants were fitted to the forces of VASP's r²SCAN+rVV10 in 150 randomly displaced supercells, with Born charges found by perturbation theory in our DFT code with r²SCAN. VASP repeated the displaced supercells, on our DFT code's structure, and its restoring forces differ by 1.3%. The whole fit was made again, to its forces alone.", "It is 1.08 in the plane of a and b, and 0.69 along c. Across weak bonds the value is the least sure: in three layered crystals, other random supercells moved it by 11 to 24%, and the ratio of the best direction to the worst by up to 37%.", "The heat capacity is 1.20 MJ/(m³ K). In displacements as large as classical thermal motion's, the cubic forces are 24% of the harmonic ones. The strongest bonds set that figure, which says little of a loosely held atom. Over all the modes, most of which carry little heat, the phonons' widths are on average 2.6% of their frequencies. Four-phonon collisions make 13% of the scattering of those that carry the heat.", "Half of the heat is carried by phonons below 28 cm⁻¹, and nine tenths below 68, in a spectrum that reaches 145. Half is carried by free paths of over 11 nm, in modes that hold 2.4% of the heat capacity. Half is carried by phonons that are faster than 1.2 km/s, and half by those that live longer than 9.5 ps. These medians follow whichever modes still carry the heat, so more scattering can raise them.", "It would be 15% higher without four-phonon scattering, 1% higher with one isotope of each element, and 3% lower by relaxation times, which treat every collision as resisting the flow. Tunnelling between modes gives 7% of it, or 0.06 W/(m K), which is left out of the shares of the heat above. Our own correction for the longest sound waves, which phono3py's mesh samples poorly, gives 7% of it. In grains of 100 nm, whose walls scatter every phonon, it is 0.77 W/(m K), or 81% as much.", "Any Born charges are our DFT code's, and the same programs solved the Boltzmann equation for both."], "run_times": {"this_calculation": ["phono3py and FourPhonon, phonon Boltzmann transport with three-phonon scattering and randomly sampled four-phonon processes, after a fit of force constants to given forces (4 atoms, 3,969 three-phonon q-points): 5.1 min on 16 vCPUs (Intel Xeon)."]}}], "notes_on_the_results": {"notes": ["The conductivity would be 16% higher without four-phonon scattering, and 3% lower in the relaxation-time approximation.", "Our own correction for the longest sound waves, which phono3py's mesh samples poorly, gives 7% of the conductivity.", "A separate calculation of its harmonic spectrum, by frozen waves, found no imaginary mode at its own wavevectors.", "The remaining notes are on the crystal's structure and ground state.", "Another structure of this formula, one from the Materials Project in space group R-3m, lies 53 meV per atom below the crystal."]}, "run_times": {"this_property": ["Our DFT code, r²SCAN+rVV10 single point, 154 runs: from 6 s (16 atoms, 3×3×3 k-mesh) to 49 s (32 atoms, 48 k-points) on 16 vCPUs, summing to 41 min.", "Our DFT code, r²SCAN DFPT permittivity and Born charges with their ground state (4 atoms, 196 k-points, 784-point k-mesh for the density and further k-points of its own for the field's response): 97 s on 4 vCPUs (AMD EPYC).", "phono3py and FourPhonon, phonon Boltzmann transport with three-phonon scattering and randomly sampled four-phonon processes, after a fit of force constants to given forces (4 atoms, 3,969 three-phonon q-points): 6.6 min on 16 vCPUs (AMD EPYC)."]}}